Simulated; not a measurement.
{"title": "Ca dissolved in Ti₂N", "series": ["Ca in conducting nitrides, on a metal's site", "Guests in Ti₂N, on the Ti site"], "method": "Plane-wave PAW DFT in our DFT code, in a neutral periodic cell of the ideal crystal, of fixed size, at 0 K, with no zero-point energy or spin–orbit coupling. The learned potential PET-MAD-S 1.6 proposed starting structures, and gives none of the values. r²SCAN relaxed them with quicker settings: a 2×2×2 k-mesh, a smearing of 0.2 eV, coarser grids, larger cores for a host's late metals, and plane waves that fade out around 390 eV. r²SCAN's energies are single points at those structures, on a 6×6×6 mesh (interpolated from a coarser one) with that cutoff at 510 eV and a search for lower electronic and magnetic states, and are extrapolated from a smearing of 0.1 eV to none. PBEsol, RPBE and optB86b-vdW gave single points on the coarse mesh, with spin only where r²SCAN has moments and with those structures stretched to each one's own lattice, and take r²SCAN's correction for the mesh.", "definitions": "A solution energy is that of putting one guest atom in the crystal, and is positive where that costs energy. The guest comes from face-centred cubic Ca. A removed host atom goes to a reservoir at either of two limits. Each is where the host meets that pure element (hexagonal close-packed Ti; N₂ gas) or, if that comes first, where the other element's vacancies cost nothing. Each method has its own limits, which are named as in r²SCAN. These are outer bounds, which ignore antisites, the host's other compounds and any that the guest would form. A relaxation volume is by how much the defect would swell the crystal at a fixed shape (which the bulk modulus also assumes), from the cell's pressure. The strain energy is roughly what that swelling would take off the solution energy, and hasn't been taken off. A route's highest saddle includes the making of any vacancy, and so is its activation energy in equilibrium, along its easiest direction. Routes and sites that aren't listed aren't compared, and may be lower.", "known_errors": "These solution energies haven't been checked against measurements. In compounds, activation energies were on average 51% off the measured ones, and 9 of 10 were too high. That misses our mark for the values. In tests, a final mesh 1.6 times as dense moved 9 solution energies by 0.03 eV on average (0.9% of their size, and 0.06 eV at most). Cells of twice the size moved 15 solution energies by 0.05 eV on average (1.4% of their size, and 0.19 eV at most). VASP in our DFT code's place moved 9 solution energies by 0.01 eV on average (0.3% of their size, and 0.03 eV at most).", "host": {"name": "Ti₂N", "structure": "anti-rutile", "space_group": "P4_2/mnm (136)", "r²SCAN lattice constants, Å": [4.935, 4.935, 3.023], "r²SCAN bulk modulus, GPa": 217, "supercell": "96 sites, at least 11.57 Å from their images", "formation energy, eV per atom": {"r²SCAN": -1.47, "PBEsol": -1.47, "RPBE": -1.18, "optB86b-vdW": -1.45}, "r²SCAN chemical potentials, in eV from the pure elements'": {"Ti-rich": {"Ti": 0.0, "N": -4.4}, "N-rich": {"Ti": -2.2, "N": 0.0}}}, "sites": {"on the Ti site": {"solution energy, eV": {"against pure Ti": {"r²SCAN": 3.04, "PBEsol": 3.04, "RPBE": 2.95, "optB86b-vdW": 2.85}, "Ti-rich": {"r²SCAN": 3.04, "PBEsol": 3.04, "RPBE": 2.95, "optB86b-vdW": 2.85}, "N-rich": {"r²SCAN": 0.84, "PBEsol": 0.83, "RPBE": 1.18, "optB86b-vdW": 0.67}}, "agreement": "r²SCAN, PBEsol, RPBE and optB86b-vdW put its value against pure Ti from 2.85 to 3.04 eV, a spread of 6% of r²SCAN's value.", "in r²SCAN": {"guest's nearest atoms' distances, Å": {"N": [2.2, 2.24, 2.24]}, "guest's moment, μB": 0.0, "relaxation volume, Å³": 9.0, "those distances in the perfect crystal, Å": {"N": [2.07, 2.07, 2.07]}, "guest's distance from the site, Å": 0.06, "largest move of a host atom, Å": 0.19, "strain energy of the fixed cell, eV": 0.05, "atoms around the guest (x y z from it, Å)": "N -1.56 -1.56 0.00; N 1.11 1.11 1.59; N 1.12 1.11 -1.59; Ti 2.07 2.07 0.00; Ti -2.51 -0.50 1.51; Ti -2.51 -0.50 -1.51; Ti -0.50 -2.51 1.51; Ti -0.50 -2.51 -1.51; Ti -0.37 2.55 1.54; Ti -0.37 2.55 -1.54; Ti 2.55 -0.37 -1.54; Ti 2.55 -0.37 1.54; Ti 0.06 0.06 3.06; Ti 0.06 0.06 -3.06"}}}, "compared": {"Ti-rich": {"each route's highest saddle over the guest on its lowest site, eV": {"by Ti vacancies": {"r²SCAN": 5.94, "PBEsol": 6.16, "RPBE": 5.4, "optB86b-vdW": 5.89}}}, "N-rich": {"each route's highest saddle over the guest on its lowest site, eV": {"by Ti vacancies": {"r²SCAN": 3.73, "PBEsol": 3.95, "RPBE": 3.62, "optB86b-vdW": 3.72}}}}, "run_times": ["r²SCAN relaxation of the perfect supercell, in our DFT code (96 atoms): 59 s on 16 vCPUs (AMD EPYC).", "r²SCAN single points at the full cutoff, on the fine mesh with a search for lower electronic states, and on the coarse mesh, in our DFT code (96 atoms): 1,086 s on 16 vCPUs (Intel Xeon).", "single points in PBEsol, RPBE, optB86b-vdW, in our DFT code (96 atoms): 85 s on 8 vCPUs (AMD EPYC).", "relaxations of a reference crystal or molecule in each functional, in our DFT code, 8 runs (2 to 6 atoms): 7 to 43 s each on 8 vCPUs (AMD EPYC).", "a search for single sites' forms with the learned potential PET-MAD-S 1.6, which only proposes structures (96 atoms): 45 s on 4 vCPUs (AMD EPYC).", "r²SCAN relaxations of one site, in our DFT code (96 atoms): 65 s on 8 vCPUs (AMD EPYC 9755).", "r²SCAN single points at the full cutoff, on the fine mesh with a search for lower electronic states, and on the coarse mesh, in our DFT code (96 atoms): 29 s on one H100.", "single points in PBEsol, RPBE, optB86b-vdW, in our DFT code (96 atoms): 11 s on one H100."]}